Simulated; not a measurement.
{"step": "Me-amd* + O* → CH3NC(CH3)NCH2* + OH*", "abbreviations": {"Me-amd": "N,N'-dimethylacetamidinate, C4H9N2"}, "face": "Ir(111)", "about": "Part of a network of reactions for the thermal atomic layer deposition of Ir on itself. The slab was cut from the crystal at rev-vdW-DF2's lattice (a = 3.859 Å), and is 11.1 Å thick, with its lowest 67% of atoms held. In rev-vdW-DF2's tests of this slab with Cl, CO and an adatom, a finer k-mesh than the energies' moved an energy of adsorption by up to 0.02 eV (1.0%), a wider cell (where the site was the same) by 0.05 eV (2.3%), and more held layers by 0.06 eV (2.9%), where the percentages are of those energies' mean size.", "method": "Plane-wave PAW DFT in our DFT code. rev-vdW-DF2 made the structures and vibrations, from starts that learned potentials proposed, and r²SCAN+rVV10, optB88-vdW and RPBE are single points on those structures. optB88-vdW is close kin to rev-vdW-DF2, so their agreement shows little, and RPBE has no dispersion, so it binds large fragments too weakly. A star marks what is adsorbed. Each fragment is alone in its cell on a clean face, where a film that grows is crowded and rough. Energies are electronic, with no zero-point energy unless they say so. The slab is Ir96, with its lowest 64 atoms held, in a cell of 1.03 nm² by 30 Å, with a dipole correction. Its k-mesh is 2×2 shifted for structures and 3×3 shifted for energies, which are extrapolated from a Gaussian smearing of 0.2 eV. Each energy had a search for lower electronic states. rev-vdW-DF2's also tested for a magnet, and the other methods have spin only where it found one. Wavenumbers are with the slab held still, so by the reduced mass the stretch of a bond to one of its atoms is too low, by up to about half where that atom is much the lighter. Reactants and products are each at their lowest found, and apart, from runs that aren't among those timed here. Atoms count as bonded within 1.22 times the sum of their covalent radii plus 0.1 Å, and hollows of different stacking aren't told apart.", "search": "The learned potential PET-MAD began 18 scans and 40 guesses with the bonds half made, and refined the lowest, which it also tried at 24 other places. Another learned potential climbed from 32 copies of the lowest tops. DFT tried 3 of the lowest paths, and a lower one may exist. Moves between sites and conformers are taken to be faster than the step. One calculator jumped between all these structures, which is the likely cause of any warning on its trajectory's energy.", "known_errors": ["Against 15 barriers of small molecules on Ru, Rh, Ir and NiAl, derived from measurements (three are those of functionals that match molecular beams, one of them RPBE), the mean absolute error was 0.41 eV (46% of the mean size) in rev-vdW-DF2, 0.50 (55%) in r²SCAN+rVV10, 0.35 (39%) in optB88-vdW and 0.16 (18%) in RPBE. On average rev-vdW-DF2 put the 7 from the gas 0.56 eV (77%) too low, the 5 splittings on the surface 0.29 eV (31%) too low and the 3 recombinations 0.28 eV (22%) too high. In rev-vdW-DF2, 29 differences between them of over 0.2 eV (0.87 on average) were 58% off, and 86% had the right sign. So rev-vdW-DF2 missed our pass mark (0.2 eV and 25%, with differences under 50% off and 85% right in sign). RPBE met it. Trends between faces are barely tested. No measured case had a halogen, a precursor or a large ligand, or was on Mo or a silicide.", "A random 162 steps were searched again on PET-MAD alone, about three times as hard and from another seed. In rev-vdW-DF2 its top was over 0.1 eV lower (about 14% of a typical barrier) in 24, and that much higher in 11. Only 10 of the lower ones were converged saddles that lead to the products, and those were at most 0.5 eV lower.", "As a test of the program alone, VASP made r²SCAN+rVV10 single points on the same structures for 1099 steps of smaller fragments without spin. Its barriers differed from our DFT code's by a mean 0.004 eV (0.6% of their mean size), and by at most 0.03."], "outcome": "The top is a saddle that was converged on DFT's forces, with a negative curvature along its mode. DFT relaxations from its two sides gave the structures before and after it. Those could stop at 0.05 eV/Å, so either may be a shelf and no true minimum.", "top_above_the_reactants_eV": {"rev-vdW-DF2": 1.26, "r²SCAN+rVV10": 1.33, "optB88-vdW": 1.31, "RPBE": 1.38, "range": "0.12 eV, 9% of their mean size (0.07 eV without RPBE)"}, "reaction_energy_eV": {"rev-vdW-DF2": -0.09, "r²SCAN+rVV10": -0.15, "optB88-vdW": 0.0, "RPBE": 0.09, "range": "0.24 eV, of values near zero (0.15 eV without RPBE)", "signs": "differ, but only by RPBE's"}, "rates": {"about": "By transition-state theory, at kT/h over the highest in free energy of the top and the two sides, with no tunnelling, diffusion or count of equivalent paths. Where two fragments meet, a constant is per site, and is to be multiplied by both coverages. The adsorbate's atoms vibrate harmonically on a rigid slab, with imaginary modes and those under 50 cm⁻¹ raised to that, which understates the entropy of what is loosely bound.", "°C": [200, 300, 400], "forward": {"rev-vdW-DF2_zero_point_change_to_the_top_eV": -0.14, "rev-vdW-DF2_prefactor_over_the_top_at_300_°C_per_s": "1.9e+12", "log10_rate_constant_per_s": {"rev-vdW-DF2": [0.3, 2.4, 3.9], "r²SCAN+rVV10": [-0.5, 1.8, 3.4], "optB88-vdW": [-0.3, 2.0, 3.5], "RPBE": [-1.0, 1.3, 3.0], "range": [1.3, 1.1, 0.9], "range_without_RPBE": [0.8, 0.6, 0.5]}}, "backward": {"rev-vdW-DF2_zero_point_change_to_the_top_eV": -0.12, "rev-vdW-DF2_prefactor_over_the_top_at_300_°C_per_s": "2.1e+12", "log10_rate_constant_per_s": {"rev-vdW-DF2": [-0.9, 1.4, 3.1], "r²SCAN+rVV10": [-2.2, 0.3, 2.1], "optB88-vdW": [-0.5, 1.8, 3.4], "RPBE": [-0.3, 1.9, 3.5], "range": [1.9, 1.6, 1.4], "range_without_RPBE": [1.7, 1.5, 1.3]}}}, "in_rev-vdW-DF2": {"apart": {"Me-amd*": "N to 1 Ir (×2)", "O*": "O to 3 Ir", "CH3NC(CH3)NCH2*": "C to 1 Ir; N to 2 Ir; N to 1 Ir", "OH*": "O to 2 Ir"}, "along_the_path": {"before": {"eV_against_the_top_on_the_structures_mesh": -1.29, "parting_C1–H2_Å": 1.1, "forming_H2–O16_Å": 2.44, "bonded": "N to 1 Ir (×2); O to 3 Ir"}, "top": {"eV_against_the_top_on_the_structures_mesh": 0.0, "parting_C1–H2_Å": 1.53, "forming_H2–O16_Å": 1.1, "bonded": "N to 1 Ir (×2); O to 2 Ir"}, "after": {"eV_against_the_top_on_the_structures_mesh": -0.13, "parting_C1–H2_Å": 2.26, "forming_H2–O16_Å": 0.98, "bonded": "N to 1 Ir (×2); O to 2 Ir"}}, "at_the_top": {"bonds_to_the_slab_Å": {"N5–Ir(s)": [2.06], "N11–Ir(s)": [2.04], "O16–Ir(s)": [2.11, 2.14]}, "own_bonds_Å": {"C1–N5": 1.37, "N5–C6": 1.37, "C6–C7": 1.5, "C6–N11": 1.32, "N11–C12": 1.47}, "bader_charge_e": -0.66, "bader_charges_e": {"C1": 0.3, "N5": -1.07, "C6": 0.98, "C7": 0.02, "N11": -1.03, "C12": 0.31, "O16": -0.91}, "work_function_eV": {"clean": 5.75, "with_it": 4.04}, "d_band_centre_of_the_bonded_atoms_when_clean_eV": -2.13, "largest_move_of_a_slab_atom_Å": 0.12, "wavenumbers_cm-1": "656i 54 100 120 152 185 193 250 265 284 294 364 400 443 458 515 529 570 618 656 818 968 1003 1043 1067 1070 1096 1115 1161 1215 1287 1355 1368 1396 1415 1418 1435 1463 1486 1520 2904 2944 2948 2962 3005 3013 3072 3091", "structure_Å": "C1 0.00 0.00 2.88; H2 -1.42 0.22 2.35; H3 0.24 0.97 2.43; H4 0.05 -0.06 3.97; N5 0.42 -1.07 2.15; C6 0.75 -2.24 2.79; C7 0.32 -2.42 4.22; H8 0.25 -3.48 4.48; H9 1.01 -1.93 4.92; H10 -0.68 -1.98 4.36; N11 1.41 -3.19 2.14; C12 1.90 -4.34 2.93; H13 1.12 -5.11 3.01; H14 2.75 -4.78 2.39; H15 2.24 -4.02 3.92; O16 -2.17 0.50 1.59; Ir(s) 0.36 -0.92 0.09; Ir(s) 1.66 -3.28 0.12; Ir(s) -1.07 1.47 0.02; Ir(s) -2.44 -0.92 0.05"}}, "run_times": ["a search for a fragment's poses with the learned potential PET-MAD (111 atoms): 631 s on 16 vCPUs (AMD EPYC).", "a search for a step's saddles with the learned potential PET-MAD (112 atoms): 3,255 s on 16 vCPUs (AMD EPYC).", "rev-vdW-DF2 search for a saddle and its ends in our DFT code, with the learned potential PET-MAD choosing the steps, 2 runs (112 atoms): 957 to 1,104 s each on 16 vCPUs (AMD EPYC, Intel Xeon).", "rev-vdW-DF2 relaxation of a slab in our DFT code (96 atoms): 58 s on 16 vCPUs (AMD EPYC).", "rev-vdW-DF2 single point on a slab in our DFT code, with a search for lower electronic states, 3 runs (96 to 112 atoms): 37 to 732 s each on 16 vCPUs (AMD EPYC, Intel Xeon).", "r²SCAN+rVV10 single point on a slab in our DFT code, with a search for lower electronic states, 2 runs (96 to 112 atoms): 276 to 336 s each on 16 vCPUs (AMD EPYC).", "optB88-vdW single point on a slab in our DFT code, with a search for lower electronic states, 2 runs (96 to 112 atoms): 70 to 90 s each on 16 vCPUs (AMD EPYC).", "RPBE single point on a slab in our DFT code, with a search for lower electronic states, 2 runs (96 to 112 atoms): 52 to 86 s each on 16 vCPUs (AMD EPYC, Intel Xeon).", "searches for saddles and their ends with a learned potential, and not DFT (112 atoms): 7 s on one shared H100.", "rev-vdW-DF2 force constants of an adsorbate by finite differences in our DFT code, 3 runs (112 atoms): 836 to 2,335 s each on 16 vCPUs (AMD EPYC, Intel Xeon)."]}